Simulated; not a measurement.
{"formula": "PtSb2", "space_group": "Pa-3", "property": "relaxed structure and ground state", "method": {"name": "PBEsol", "program": "VASP 6.6.1", "in_general": "The crystal is relaxed with density functional theory in VASP, a plane-wave PAW code, using PBEsol, a GGA functional, with spin. DFT starts from a learned potential's guess (PET-MAD or PET-OMat) where that lies near the starting structure, and from the starting structure too where the guess goes far. A few collinear magnetic orders are tried wherever a moment survives, and the relaxation keeps the starting symmetry unless such an order lowers it. All this is at 0 K, for perfectly ordered crystals, without zero-point energy, spin–orbit coupling, a Hubbard U or long-range dispersion forces. VASP gives the energies, forces and stresses, and our own optimiser moves the atoms and the cell, with the stress corrected for the finite cutoff."}, "structure": {"cell": {"a": 6.462}, "sites": [["Pt", "4a", 0, 0, 0], ["Sb", "8c", 0.3744, 0.3744, 0.3744]], "relaxed_in": "PBEsol", "starting_structure": "a measured one from the Crystallography Open Database", "before_relaxation": {"space_group": "Pa-3", "cell": {"a": 6.442}, "sites": [["Pt", "4a", 0, 0, 0], ["Sb", "8c", 0.3753, 0.3753, 0.3753]]}}, "values": {"volume_Å3_per_atom": 22.48, "density_g_per_cm3": 10.8, "formation_energy_eV_per_atom": -0.495, "band_gap_eV": 0.0, "magnetic_order": "none"}, "measured": ["Measured at an unlisted temperature: a = 6.442 Å (Zeitschrift für anorganische und allgemeine Chemie, 1994; COD 9012348). The relaxed volume is 0.9% larger. In the measured cell, the relaxed fractional coordinates put every atom within 0.01 Å of its measured place."], "notes_on_the_results": {"notes": ["Relaxed PtSb₂: space group Pa-3, 12 atoms in the primitive cell, 22.48 Å³ per atom, 10.80 g/cm³", "Neighbours: Pt has 6 Sb at 2.68 Å [octahedron, angles 85 to 95°]. Sb has 3 Pt at 2.68 Å and 1 Sb at 2.81 Å.", "Formation energy: −0.495 eV per atom, from fcc Pt (space group Fm-3m) and rhombohedral Sb (space group R-3m).", "Magnetism: no moments. No lower state came from starting with parallel spins.", "Band gap (PBEsol): none, as the valence and conduction bands overlap, by at least 0.17 eV. The density of states at the Fermi level, averaged over about 0.1 eV, is 0.10 per eV per atom."]}, "run_times": {"this_calculation": ["VASP, PBEsol single point, 4 runs (12 atoms): from 56 s (5×5×5 k-mesh, light settings) to 2.6 min (5×5×5 k-mesh, spin-polarised, light settings) on 16 vCPUs, summing to 6.7 min.", "The learned potential PET-OMat, finite-difference Hessian to precondition DFT's relaxation (12 atoms): 8 s on 4 vCPUs (AMD EPYC).", "VASP, PBEsol relaxation (12 atoms, 5×5×5 k-mesh, 3 steps): 2.0 min on 16 vCPUs (AMD EPYC).", "VASP, PBEsol single point with band energies (12 atoms, 250 k-points, bands at 136 k-points): 7.6 min on 16 vCPUs (AMD EPYC).", "Together these used 4.4 vCPU-hours."]}}